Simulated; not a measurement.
{"material": "amorphous Zr₀.₆Ta₀.₄O₂.₂ on GaN", "family": "amorphous insulators on GaN and silicon carbide", "design": {"channel": "GaN", "host": "Zr", "guest": "Ta", "share": 0.4, "nitrogen": 0}, "what": "one periodic stack of amorphous Zr₀.₆Ta₀.₄O₂.₂ and GaN(0001), with two interfaces", "formula": "Ga120Ta12Zr18H18N120O75", "method": "Quenched from the melt with the learned potential PET-MAD, and partly relaxed in r²SCAN with the channel's inner planes held. The barriers use this stack's line-up, HSE06 edges for the channel, and dielectric-dependent PBE0 edges for the vibrating glass. The channel is two mirrored halves, whose backs are capped with hydrogen and face each other across a gap.", "check_against_measurements": {"summary": "Barriers for holes were compared with 18 photoemission values from three groups, mostly of simple oxides on GaN. A change of insulator within one group's values was 0.63 eV off, against 1.03 eV for predicting no change, but among the metal oxides alone it was hardly better than predicting no change. Barriers for electrons failed the same check (1.6 eV off, no better than no change), and oxynitrides, the interface's own dipole and the other properties are unchecked.", "properties": {"barrier for holes": {"bar": "missed, with an error in a change of 0.63 eV, where 0.5 was allowed and predicting no change gives 1.03", "least_change_taken_as_resolved": "0.65 eV"}}, "failed": {"barrier for electrons": "an error in a change of 1.63 eV, against a bar of 0.50 and 1.60 for predicting no change"}}, "known_limit": "Against 12 measured cases on GaN and SiC, ten of this method's conduction edges were within about 0.8 eV, as often high as low. MgO's was about 3 eV too low, and that of an oxide of Al and Ti 1.5 eV too high. So a change in the barrier for electrons between insulators was no better than predicting none.", "caveats": ["By our own rule, a cell is partly crystallised if its cations' strongest Bragg peak is over half a perfect crystal's. Glassy ones have 0.15 to 0.4 of it, and some lie between.", "The hybrid's gaps of these glasses can miss those of real films by about 2 eV either way. Silica's is 9.9 eV against a measured 8.9 (Afanas'ev and Stesmans, 2000), and MgO's barriers on GaN are 2.3 eV for holes and 0.1 for electrons, against a measured 1.2 and 2.8 (Supardan and colleagues, 2019)."], "against_photoemission": "This very pair wasn't compared. In the check's ZrO₂ on GaN, the insulator's conduction edge over the channel's valence edge is 0.32 eV below one group's measured value, and the barrier for holes is 0.75 eV above one group's measured value. This design may miss by another amount.", "quench_ps": 13.8, "partly_crystallised": false, "strongest_bragg_peak_of_the_cations": 0.4, "barriers_ev": {"electrons": 1.096, "holes": 1.237}, "r2scan_gap_at_one_k_point_ev": 2.312, "largest_force_left_ev_angstrom": 0.372, "structure_from_learned_potential": {"lattice_angstrom": [[9.567, 5.524, 0.0], [-9.567, 5.524, 0.0], [0.0, 0.0, 44.042]], "sites_fractional": [["Ga", 0.9942, 0.4977, 0.6385], ["Ga", 0.1676, 0.8367, 0.6375], ["Ga", 0.0021, 0.0018, 0.638], ["Ga", 0.166, 0.3346, 0.6387], ["Ga", 0.3345, 0.6692, 0.6363], ["Ga", 0.3364, 0.1712, 0.637], ["Ga", 0.5016, 0.5009, 0.638], ["Ga", 0.6695, 0.8351, 0.635], ["Ga", 0.5018, 0.0063, 0.6347], ["Ga", 0.6662, 0.3365, 0.634], ["Ga", 0.8342, 0.6666, 0.6347], ["Ga", 0.8334, 0.1677, 0.636], ["N", 0.1644, 0.6662, 0.6244], ["N", 0.3335, 0.0034, 0.622], ["N", 0.1677, 0.1699, 0.6233], ["N", 0.3331, 0.5006, 0.6237], ["N", 0.5009, 0.8355, 0.6219], ["N", 0.4975, 0.3363, 0.6213], ["N", 0.6646, 0.6661, 0.6217], ["N", 0.8364, 0.001, 0.6222], ["N", 0.6697, 0.1704, 0.6213], ["N", 0.8348, 0.5011, 0.6211], ["N", 0.0014, 0.8364, 0.6224], ["N", 0.0022, 0.3365, 0.623], ["Ga", 0.1658, 0.6664, 0.5789], ["Ga", 0.333, 0.0006, 0.578], ["Ga", 0.1668, 0.1673, 0.5787], ["Ga", 0.3333, 0.4994, 0.5788], ["Ga", 0.5001, 0.8333, 0.5777], ["Ga", 0.499, 0.3338, 0.5777], ["Ga", 0.6657, 0.6659, 0.5778], ["Ga", 0.8344, 0.0002, 0.578], ["Ga", 0.6674, 0.1671, 0.5774], ["Ga", 0.8341, 0.5002, 0.5775], ["Ga", 0.0005, 0.8344, 0.5782], ["Ga", 0.001, 0.3343, 0.5786], ["N", 0.0, 0.5, 0.5636], ["N", 0.1667, 0.8333, 0.5636], ["N", 0.0, 0.0, 0.5636], ["N", 0.1667, 0.3333, 0.5636], ["N", 0.3333, 0.6667, 0.5636], ["N", 0.3333, 0.1667, 0.5636], ["N", 0.5, 0.5, 0.5636], ["N", 0.6667, 0.8333, 0.5636], ["N", 0.5, 0.0, 0.5636], ["N", 0.6667, 0.3333, 0.5636], ["N", 0.8333, 0.6667, 0.5636], ["N", 0.8333, 0.1667, 0.5636], ["Ga", 0.0, 0.5, 0.5191], ["Ga", 0.1667, 0.8333, 0.5191], ["Ga", 0.0, 0.0, 0.5191], ["Ga", 0.1667, 0.3333, 0.5191], ["Ga", 0.3333, 0.6667, 0.5191], ["Ga", 0.3333, 0.1667, 0.5191], ["Ga", 0.5, 0.5, 0.5191], ["Ga", 0.6667, 0.8333, 0.5191], ["Ga", 0.5, 0.0, 0.5191], ["Ga", 0.6667, 0.3333, 0.5191], ["Ga", 0.8333, 0.6667, 0.5191], ["Ga", 0.8333, 0.1667, 0.5191], ["N", 0.1667, 0.6667, 0.5046], ["N", 0.3333, 1.0, 0.5046], ["N", 0.1667, 0.1667, 0.5046], ["N", 0.3333, 0.5, 0.5046], ["N", 0.5, 0.8333, 0.5046], ["N", 0.5, 0.3333, 0.5046], ["N", 0.6667, 0.6667, 0.5046], ["N", 0.8333, 1.0, 0.5046], ["N", 0.6667, 0.1667, 0.5046], ["N", 0.8333, 0.5, 0.5046], ["N", 0.0, 0.8333, 0.5046], ["N", 1.0, 0.3333, 0.5046], ["Ga", 0.1667, 0.6667, 0.4601], ["Ga", 0.3333, 1.0, 0.4601], ["Ga", 0.1667, 0.1667, 0.4601], ["Ga", 0.3333, 0.5, 0.4601], ["Ga", 0.5, 0.8333, 0.4601], ["Ga", 0.5, 0.3333, 0.4601], ["Ga", 0.6667, 0.6667, 0.4601], ["Ga", 0.8333, 1.0, 0.4601], ["Ga", 0.6667, 0.1667, 0.4601], ["Ga", 0.8333, 0.5, 0.4601], ["Ga", 0.0, 0.8333, 0.4601], ["Ga", 1.0, 0.3333, 0.4601], ["N", 0.0, 0.5, 0.4456], ["N", 0.1667, 0.8333, 0.4456], ["N", 0.0, 0.0, 0.4456], ["N", 0.1667, 0.3333, 0.4456], ["N", 0.3333, 0.6667, 0.4456], ["N", 0.3333, 0.1667, 0.4456], ["N", 0.5, 0.5, 0.4456], ["N", 0.6667, 0.8333, 0.4456], ["N", 0.5, 0.0, 0.4456], ["N", 0.6667, 0.3333, 0.4456], ["N", 0.8333, 0.6667, 0.4456], ["N", 0.8333, 0.1667, 0.4456], ["Ga", 0.0, 0.5, 0.4012], ["Ga", 0.1667, 0.8333, 0.4012], ["Ga", 0.0, 0.0, 0.4012], ["Ga", 0.1667, 0.3333, 0.4012], ["Ga", 0.3333, 0.6667, 0.4012], ["Ga", 0.3333, 0.1667, 0.4012], ["Ga", 0.5, 0.5, 0.4012], ["Ga", 0.6667, 0.8333, 0.4012], ["Ga", 0.5, 0.0, 0.4012], ["Ga", 0.6667, 0.3333, 0.4012], ["Ga", 0.8333, 0.6667, 0.4012], ["Ga", 0.8333, 0.1667, 0.4012], ["N", 0.1667, 0.6667, 0.3866], ["N", 0.3333, 1.0, 0.3866], ["N", 0.1667, 0.1667, 0.3866], ["N", 0.3333, 0.5, 0.3866], ["N", 0.5, 0.8333, 0.3866], ["N", 0.5, 0.3333, 0.3866], ["N", 0.6667, 0.6667, 0.3866], ["N", 0.8333, 1.0, 0.3866], ["N", 0.6667, 0.1667, 0.3866], ["N", 0.8333, 0.5, 0.3866], ["N", 0.0, 0.8333, 0.3866], ["N", 1.0, 0.3333, 0.3866], ["H", 0.3333, 1.0, 0.3635], ["H", 0.1667, 0.1667, 0.3635], ["H", 0.3333, 0.5, 0.3635], ["H", 0.5, 0.8333, 0.3635], ["H", 0.6667, 0.6667, 0.3635], ["H", 0.6667, 0.1667, 0.3635], ["H", 0.8333, 0.5, 0.3635], ["H", 0.0, 0.8333, 0.3635], ["H", 1.0, 0.3333, 0.3635], ["Ga", 0.0045, 0.4982, 0.9993], ["Ga", 0.175, 0.832, 0.0003], ["Ga", 0.0007, 0.9937, 0.001], ["Ga", 0.1689, 0.3291, 0.0014], ["Ga", 0.3389, 0.6623, 0.998], ["Ga", 0.3376, 0.1623, 0.0008], ["Ga", 0.5022, 0.4949, 0.9999], ["Ga", 0.6708, 0.8276, 0.9995], ["Ga", 0.5097, 0.9994, 0.0006], ["Ga", 0.6724, 0.3346, 0.0002], ["Ga", 0.8409, 0.6642, 0.0009], ["Ga", 0.8393, 0.1695, 0.0011], ["N", 0.1719, 0.6617, 0.0139], ["N", 0.3423, 0.999, 0.0152], ["N", 0.1679, 0.1619, 0.015], ["N", 0.3353, 0.4967, 0.0143], ["N", 0.5045, 0.8287, 0.0143], ["N", 0.5034, 0.3306, 0.0145], ["N", 0.6717, 0.6629, 0.0143], ["N", 0.8345, 0.9977, 0.0142], ["N", 0.6716, 0.1679, 0.0148], ["N", 0.8403, 0.4988, 0.0154], ["N", 0.0074, 0.8316, 0.0151], ["N", 0.0047, 0.3338, 0.0152], ["Ga", 0.1674, 0.6655, 0.0583], ["Ga", 0.3346, 0.9999, 0.059], ["Ga", 0.1668, 0.1661, 0.0591], ["Ga", 0.3336, 0.5002, 0.0586], ["Ga", 0.5002, 0.8322, 0.0586], ["Ga", 0.5005, 0.3332, 0.0588], ["Ga", 0.6673, 0.6663, 0.0587], ["Ga", 0.8332, 0.9995, 0.0588], ["Ga", 0.667, 0.167, 0.059], ["Ga", 0.8346, 0.4999, 0.0591], ["Ga", 0.0013, 0.8331, 0.0591], ["Ga", 0.0007, 0.334, 0.0591], ["N", 0.0, 0.5, 0.0735], ["N", 0.1667, 0.8333, 0.0735], ["N", 0.0, 0.0, 0.0735], ["N", 0.1667, 0.3333, 0.0735], ["N", 0.3333, 0.6667, 0.0735], ["N", 0.3333, 0.1667, 0.0735], ["N", 0.5, 0.5, 0.0735], ["N", 0.6667, 0.8333, 0.0735], ["N", 0.5, 0.0, 0.0735], ["N", 0.6667, 0.3333, 0.0735], ["N", 0.8333, 0.6667, 0.0735], ["N", 0.8333, 0.1667, 0.0735], ["Ga", 0.0, 0.5, 0.1179], ["Ga", 0.1667, 0.8333, 0.1179], ["Ga", 0.0, 0.0, 0.1179], ["Ga", 0.1667, 0.3333, 0.1179], ["Ga", 0.3333, 0.6667, 0.1179], ["Ga", 0.3333, 0.1667, 0.1179], ["Ga", 0.5, 0.5, 0.1179], ["Ga", 0.6667, 0.8333, 0.1179], ["Ga", 0.5, 0.0, 0.1179], ["Ga", 0.6667, 0.3333, 0.1179], ["Ga", 0.8333, 0.6667, 0.1179], ["Ga", 0.8333, 0.1667, 0.1179], ["N", 0.1667, 0.6667, 0.1325], ["N", 0.3333, 1.0, 0.1325], ["N", 0.1667, 0.1667, 0.1325], ["N", 0.3333, 0.5, 0.1325], ["N", 0.5, 0.8333, 0.1325], ["N", 0.5, 0.3333, 0.1325], ["N", 0.6667, 0.6667, 0.1325], ["N", 0.8333, 1.0, 0.1325], ["N", 0.6667, 0.1667, 0.1325], ["N", 0.8333, 0.5, 0.1325], ["N", 0.0, 0.8333, 0.1325], ["N", 1.0, 0.3333, 0.1325], ["Ga", 0.1667, 0.6667, 0.1769], ["Ga", 0.3333, 1.0, 0.1769], ["Ga", 0.1667, 0.1667, 0.1769], ["Ga", 0.3333, 0.5, 0.1769], ["Ga", 0.5, 0.8333, 0.1769], ["Ga", 0.5, 0.3333, 0.1769], ["Ga", 0.6667, 0.6667, 0.1769], ["Ga", 0.8333, 1.0, 0.1769], ["Ga", 0.6667, 0.1667, 0.1769], ["Ga", 0.8333, 0.5, 0.1769], ["Ga", 0.0, 0.8333, 0.1769], ["Ga", 1.0, 0.3333, 0.1769], ["N", 0.0, 0.5, 0.1914], ["N", 0.1667, 0.8333, 0.1914], ["N", 0.0, 0.0, 0.1914], ["N", 0.1667, 0.3333, 0.1914], ["N", 0.3333, 0.6667, 0.1914], ["N", 0.3333, 0.1667, 0.1914], ["N", 0.5, 0.5, 0.1914], ["N", 0.6667, 0.8333, 0.1914], ["N", 0.5, 0.0, 0.1914], ["N", 0.6667, 0.3333, 0.1914], ["N", 0.8333, 0.6667, 0.1914], ["N", 0.8333, 0.1667, 0.1914], ["Ga", 0.0, 0.5, 0.2359], ["Ga", 0.1667, 0.8333, 0.2359], ["Ga", 0.0, 0.0, 0.2359], ["Ga", 0.1667, 0.3333, 0.2359], ["Ga", 0.3333, 0.6667, 0.2359], ["Ga", 0.3333, 0.1667, 0.2359], ["Ga", 0.5, 0.5, 0.2359], ["Ga", 0.6667, 0.8333, 0.2359], ["Ga", 0.5, 0.0, 0.2359], ["Ga", 0.6667, 0.3333, 0.2359], ["Ga", 0.8333, 0.6667, 0.2359], ["Ga", 0.8333, 0.1667, 0.2359], ["N", 0.1667, 0.6667, 0.2504], ["N", 0.3333, 1.0, 0.2504], ["N", 0.1667, 0.1667, 0.2504], ["N", 0.3333, 0.5, 0.2504], ["N", 0.5, 0.8333, 0.2504], ["N", 0.5, 0.3333, 0.2504], ["N", 0.6667, 0.6667, 0.2504], ["N", 0.8333, 1.0, 0.2504], ["N", 0.6667, 0.1667, 0.2504], ["N", 0.8333, 0.5, 0.2504], ["N", 0.0, 0.8333, 0.2504], ["N", 1.0, 0.3333, 0.2504], ["H", 0.3333, 1.0, 0.2736], ["H", 0.1667, 0.1667, 0.2736], ["H", 0.3333, 0.5, 0.2736], ["H", 0.5, 0.8333, 0.2736], ["H", 0.6667, 0.6667, 0.2736], ["H", 0.6667, 0.1667, 0.2736], ["H", 0.8333, 0.5, 0.2736], ["H", 0.0, 0.8333, 0.2736], ["H", 1.0, 0.3333, 0.2736], ["O", 0.7026, 0.6165, 0.9127], ["O", 0.4711, 0.3278, 0.7884], ["O", 0.9538, 0.4747, 0.68], ["O", 0.7011, 0.3683, 0.9596], ["O", 0.1687, 0.3449, 0.6823], ["O", 0.5677, 0.0891, 0.8504], ["O", 0.8512, 0.1835, 0.9592], ["O", 0.8077, 0.1125, 0.8589], ["O", 0.435, 0.8958, 0.7378], ["O", 0.2831, 0.0383, 0.8527], ["O", 0.9722, 0.1642, 0.9119], ["Zr", 0.4181, 0.7215, 0.7652], ["O", 0.2958, 0.8925, 0.8991], ["O", 0.6131, 0.8905, 0.7815], ["O", 0.6687, 0.8311, 0.6778], ["Zr", 0.5995, 0.9258, 0.8643], ["Zr", 0.7292, 0.0178, 0.9327], ["O", 0.8563, 0.7875, 0.7331], ["Zr", 0.165, 0.1447, 0.9371], ["O", 0.26, 0.0721, 0.7896], ["O", 0.1439, 0.3039, 0.9592], ["Ta", 0.0271, 0.3469, 0.9295], ["O", 0.6422, 0.3333, 0.8433], ["O", 0.1011, 0.5074, 0.7987], ["Zr", 0.189, 0.0133, 0.7038], ["Ta", 0.7424, 0.2567, 0.8691], ["O", 0.372, 0.6763, 0.9554], ["Ta", 0.259, 0.2232, 0.7681], ["O", 0.296, 0.7954, 0.7877], ["Ta", 0.8429, 0.7841, 0.8231], ["Zr", 0.5274, 0.3065, 0.7085], ["O", 0.8946, 0.9186, 0.7867], ["Ta", 0.1491, 0.8815, 0.8768], ["O", 0.9865, 0.7252, 0.9029], ["O", 0.6386, 0.3401, 0.6741], ["Zr", 0.2357, 0.6737, 0.8285], ["O", 0.3132, 0.1475, 0.9599], ["Zr", 0.45, 0.1741, 0.8288], ["Zr", 0.3717, 0.8471, 0.9362], ["O", 0.4563, 0.584, 0.7875], ["Zr", 0.8278, 0.4936, 0.9308], ["O", 0.7337, 0.635, 0.7862], ["O", 0.8723, 0.668, 0.9596], ["Ta", 0.7996, 0.0113, 0.776], ["O", 0.9828, 0.3262, 0.7311], ["O", 0.5449, 0.9901, 0.9588], ["Zr", 0.9808, 0.165, 0.706], ["Ta", 0.3508, 0.9757, 0.7664], ["O", 0.1816, 0.4413, 0.9043], ["O", 0.8189, 0.6632, 0.6754], ["Zr", 0.6081, 0.4775, 0.8727], ["O", 0.3764, 0.38, 0.7391], ["O", 0.073, 0.9861, 0.9025], ["O", 0.5245, 0.8278, 0.9066], ["O", 0.6672, 0.1031, 0.9015], ["O", 0.265, 0.5749, 0.7397], ["O", 0.031, 0.0305, 0.6805], ["Zr", 0.8917, 0.8099, 0.9262], ["O", 0.1258, 0.7324, 0.8515], ["O", 0.4959, 0.0859, 0.7911], ["O", 0.6372, 0.5049, 0.7318], ["O", 0.36, 0.6787, 0.6791], ["O", 0.5121, 0.0044, 0.676], ["O", 0.1746, 0.8666, 0.6784], ["O", 0.1429, 0.8745, 0.7449], ["Zr", 0.3283, 0.5034, 0.7069], ["O", 0.3433, 0.1802, 0.6799], ["O", 0.8938, 0.1873, 0.7956], ["O", 0.4914, 0.5063, 0.959], ["O", 0.8532, 0.1639, 0.6768], ["Ta", 0.9614, 0.7441, 0.7593], ["O", 0.3759, 0.1169, 0.7343], ["O", 0.221, 0.8316, 0.9609], ["O", 0.4604, 0.5415, 0.8873], ["Ta", 0.2815, 0.3846, 0.8723], ["Ta", 0.0429, 0.3425, 0.8193], ["O", 0.7933, 0.9078, 0.902], ["O", 0.9917, 0.9749, 0.9587], ["O", 0.6858, 0.3748, 0.8964], ["O", 0.2695, 0.2565, 0.9008], ["O", 0.1734, 0.2898, 0.792], ["Zr", 0.5326, 0.648, 0.9297], ["O", 0.9881, 0.7551, 0.801], ["O", 0.9392, 0.5744, 0.7444], ["O", 0.2235, 0.49, 0.8437], ["Zr", 0.6983, 0.6838, 0.7029], ["O", 0.7445, 0.6237, 0.8466], ["O", 0.7007, 0.2966, 0.7272], ["Zr", 0.9408, 0.0465, 0.8708], ["O", 0.6859, 0.8218, 0.9563], ["O", 0.8945, 0.3641, 0.9041], ["Ta", 0.8887, 0.415, 0.7191], ["O", 0.1272, 0.1319, 0.7364], ["O", 0.9918, 0.9013, 0.8495], ["Ta", 0.5575, 0.5071, 0.7713], ["O", 0.0019, 0.481, 0.956], ["O", 0.0976, 0.2348, 0.8515], ["O", 0.7472, 0.8757, 0.8396], ["O", 0.9082, 0.3595, 0.8433], ["O", 0.5302, 0.6987, 0.7282], ["O", 0.4146, 0.3478, 0.8493], ["Zr", 0.5139, 0.8583, 0.6984], ["O", 0.5012, 0.5061, 0.6815], ["O", 0.8158, 0.0335, 0.7345], ["O", 0.4328, 0.7883, 0.8415]]}, "structure_after_r2scan": {"lattice_angstrom": [[9.567, 5.524, 0.0], [-9.567, 5.524, 0.0], [0.0, 0.0, 44.042]], "sites_fractional": [["Ga", 0.998, 0.5011, 0.6375], ["Ga", 0.1678, 0.8389, 0.6373], ["Ga", 0.0022, 0.0041, 0.6373], ["Ga", 0.1649, 0.3353, 0.6387], ["Ga", 0.3392, 0.675, 0.6376], ["Ga", 0.3378, 0.172, 0.6369], ["Ga", 0.5007, 0.5024, 0.6384], ["Ga", 0.6695, 0.8355, 0.636], ["Ga", 0.5028, 0.0064, 0.6347], ["Ga", 0.6712, 0.3407, 0.6368], ["Ga", 0.8346, 0.6691, 0.6355], ["Ga", 0.8327, 0.1708, 0.6358], ["N", 0.169, 0.6706, 0.6243], ["N", 0.3352, 0.0048, 0.622], ["N", 0.1698, 0.1718, 0.6232], ["N", 0.3331, 0.5028, 0.6242], ["N", 0.5038, 0.8382, 0.6218], ["N", 0.5027, 0.3385, 0.623], ["N", 0.6645, 0.6674, 0.622], ["N", 0.8354, 0.0033, 0.6227], ["N", 0.6688, 0.1738, 0.6217], ["N", 0.8355, 0.5043, 0.6213], ["N", 0.0007, 0.8379, 0.6223], ["N", 0.0023, 0.3366, 0.6223], ["Ga", 0.1669, 0.6671, 0.5789], ["Ga", 0.3333, 0.0007, 0.578], ["Ga", 0.1671, 0.1677, 0.5786], ["Ga", 0.3332, 0.5001, 0.579], ["Ga", 0.5004, 0.8335, 0.5778], ["Ga", 0.5005, 0.3343, 0.5785], ["Ga", 0.6659, 0.6662, 0.578], ["Ga", 0.8339, 0.0003, 0.5782], ["Ga", 0.6672, 0.1681, 0.5777], ["Ga", 0.8336, 0.5003, 0.5777], ["Ga", 0.0001, 0.8341, 0.5782], ["Ga", 0.0009, 0.3341, 0.5782], ["N", 0.0, 0.5, 0.5636], ["N", 0.1667, 0.8333, 0.5636], ["N", 0.0, 0.0, 0.5636], ["N", 0.1667, 0.3333, 0.5636], ["N", 0.3333, 0.6667, 0.5636], ["N", 0.3333, 0.1667, 0.5636], ["N", 0.5, 0.5, 0.5636], ["N", 0.6667, 0.8333, 0.5636], ["N", 0.5, 0.0, 0.5636], ["N", 0.6667, 0.3333, 0.5636], ["N", 0.8333, 0.6667, 0.5636], ["N", 0.8333, 0.1667, 0.5636], ["Ga", 0.0, 0.5, 0.5191], ["Ga", 0.1667, 0.8333, 0.5191], ["Ga", 0.0, 0.0, 0.5191], ["Ga", 0.1667, 0.3333, 0.5191], ["Ga", 0.3333, 0.6667, 0.5191], ["Ga", 0.3333, 0.1667, 0.5191], ["Ga", 0.5, 0.5, 0.5191], ["Ga", 0.6667, 0.8333, 0.5191], ["Ga", 0.5, 0.0, 0.5191], ["Ga", 0.6667, 0.3333, 0.5191], ["Ga", 0.8333, 0.6667, 0.5191], ["Ga", 0.8333, 0.1667, 0.5191], ["N", 0.1667, 0.6667, 0.5046], ["N", 0.3333, 1.0, 0.5046], ["N", 0.1667, 0.1667, 0.5046], ["N", 0.3333, 0.5, 0.5046], ["N", 0.5, 0.8333, 0.5046], ["N", 0.5, 0.3333, 0.5046], ["N", 0.6667, 0.6667, 0.5046], ["N", 0.8333, 1.0, 0.5046], ["N", 0.6667, 0.1667, 0.5046], ["N", 0.8333, 0.5, 0.5046], ["N", 0.0, 0.8333, 0.5046], ["N", 1.0, 0.3333, 0.5046], ["Ga", 0.1667, 0.6667, 0.4601], ["Ga", 0.3333, 1.0, 0.4601], ["Ga", 0.1667, 0.1667, 0.4601], ["Ga", 0.3333, 0.5, 0.4601], ["Ga", 0.5, 0.8333, 0.4601], ["Ga", 0.5, 0.3333, 0.4601], ["Ga", 0.6667, 0.6667, 0.4601], ["Ga", 0.8333, 1.0, 0.4601], ["Ga", 0.6667, 0.1667, 0.4601], ["Ga", 0.8333, 0.5, 0.4601], ["Ga", 0.0, 0.8333, 0.4601], ["Ga", 1.0, 0.3333, 0.4601], ["N", 0.0, 0.5, 0.4456], ["N", 0.1667, 0.8333, 0.4456], ["N", 0.0, 0.0, 0.4456], ["N", 0.1667, 0.3333, 0.4456], ["N", 0.3333, 0.6667, 0.4456], ["N", 0.3333, 0.1667, 0.4456], ["N", 0.5, 0.5, 0.4456], ["N", 0.6667, 0.8333, 0.4456], ["N", 0.5, 0.0, 0.4456], ["N", 0.6667, 0.3333, 0.4456], ["N", 0.8333, 0.6667, 0.4456], ["N", 0.8333, 0.1667, 0.4456], ["Ga", 0.0, 0.5, 0.4012], ["Ga", 0.1667, 0.8333, 0.4012], ["Ga", 0.0, 0.0, 0.4012], ["Ga", 0.1667, 0.3333, 0.4012], ["Ga", 0.3333, 0.6667, 0.4012], ["Ga", 0.3333, 0.1667, 0.4012], ["Ga", 0.5, 0.5, 0.4012], ["Ga", 0.6667, 0.8333, 0.4012], ["Ga", 0.5, 0.0, 0.4012], ["Ga", 0.6667, 0.3333, 0.4012], ["Ga", 0.8333, 0.6667, 0.4012], ["Ga", 0.8333, 0.1667, 0.4012], ["N", 0.1667, 0.6667, 0.3866], ["N", 0.3333, 1.0, 0.3866], ["N", 0.1667, 0.1667, 0.3866], ["N", 0.3333, 0.5, 0.3866], ["N", 0.5, 0.8333, 0.3866], ["N", 0.5, 0.3333, 0.3866], ["N", 0.6667, 0.6667, 0.3866], ["N", 0.8333, 1.0, 0.3866], ["N", 0.6667, 0.1667, 0.3866], ["N", 0.8333, 0.5, 0.3866], ["N", 0.0, 0.8333, 0.3866], ["N", 1.0, 0.3333, 0.3866], ["H", 0.3333, 1.0, 0.3635], ["H", 0.1667, 0.1667, 0.3635], ["H", 0.3333, 0.5, 0.3635], ["H", 0.5, 0.8333, 0.3635], ["H", 0.6667, 0.6667, 0.3635], ["H", 0.6667, 0.1667, 0.3635], ["H", 0.8333, 0.5, 0.3635], ["H", 0.0, 0.8333, 0.3635], ["H", 1.0, 0.3333, 0.3635], ["Ga", 0.9984, 0.4967, 0.9992], ["Ga", 0.169, 0.8308, 0.0006], ["Ga", 0.9947, 0.9917, 0.0009], ["Ga", 0.1627, 0.3273, 0.0008], ["Ga", 0.333, 0.6614, 0.9983], ["Ga", 0.3311, 0.1612, 0.9999], ["Ga", 0.4964, 0.4941, 0.9997], ["Ga", 0.6648, 0.826, 0.9993], ["Ga", 0.5033, 0.9977, 0.0005], ["Ga", 0.6662, 0.3328, 0.0002], ["Ga", 0.835, 0.6625, 0.0008], ["Ga", 0.8331, 0.1673, 0.0012], ["N", 0.1664, 0.6606, 0.0139], ["N", 0.3371, 0.9986, 0.0148], ["N", 0.1623, 0.1607, 0.0148], ["N", 0.3292, 0.495, 0.0142], ["N", 0.4995, 0.8276, 0.0143], ["N", 0.4973, 0.3292, 0.0142], ["N", 0.6664, 0.6617, 0.0142], ["N", 0.8292, 0.996, 0.0142], ["N", 0.6659, 0.166, 0.0148], ["N", 0.835, 0.4975, 0.0152], ["N", 0.0016, 0.8298, 0.015], ["N", 0.9993, 0.3323, 0.015], ["Ga", 0.1667, 0.6653, 0.0583], ["Ga", 0.3342, 0.0002, 0.0588], ["Ga", 0.1662, 0.166, 0.0589], ["Ga", 0.3327, 0.4998, 0.0586], ["Ga", 0.4998, 0.8323, 0.0585], ["Ga", 0.4996, 0.3328, 0.0586], ["Ga", 0.6667, 0.6662, 0.0586], ["Ga", 0.8325, 0.9993, 0.0587], ["Ga", 0.6662, 0.1667, 0.059], ["Ga", 0.834, 0.4998, 0.059], ["Ga", 0.0005, 0.8329, 0.0591], ["Ga", 0.0002, 0.3339, 0.059], ["N", 0.0, 0.5, 0.0735], ["N", 0.1667, 0.8333, 0.0735], ["N", 0.0, 0.0, 0.0735], ["N", 0.1667, 0.3333, 0.0735], ["N", 0.3333, 0.6667, 0.0735], ["N", 0.3333, 0.1667, 0.0735], ["N", 0.5, 0.5, 0.0735], ["N", 0.6667, 0.8333, 0.0735], ["N", 0.5, 0.0, 0.0735], ["N", 0.6667, 0.3333, 0.0735], ["N", 0.8333, 0.6667, 0.0735], ["N", 0.8333, 0.1667, 0.0735], ["Ga", 0.0, 0.5, 0.1179], ["Ga", 0.1667, 0.8333, 0.1179], ["Ga", 0.0, 0.0, 0.1179], ["Ga", 0.1667, 0.3333, 0.1179], ["Ga", 0.3333, 0.6667, 0.1179], ["Ga", 0.3333, 0.1667, 0.1179], ["Ga", 0.5, 0.5, 0.1179], ["Ga", 0.6667, 0.8333, 0.1179], ["Ga", 0.5, 0.0, 0.1179], ["Ga", 0.6667, 0.3333, 0.1179], ["Ga", 0.8333, 0.6667, 0.1179], ["Ga", 0.8333, 0.1667, 0.1179], ["N", 0.1667, 0.6667, 0.1325], ["N", 0.3333, 1.0, 0.1325], ["N", 0.1667, 0.1667, 0.1325], ["N", 0.3333, 0.5, 0.1325], ["N", 0.5, 0.8333, 0.1325], ["N", 0.5, 0.3333, 0.1325], ["N", 0.6667, 0.6667, 0.1325], ["N", 0.8333, 1.0, 0.1325], ["N", 0.6667, 0.1667, 0.1325], ["N", 0.8333, 0.5, 0.1325], ["N", 0.0, 0.8333, 0.1325], ["N", 1.0, 0.3333, 0.1325], ["Ga", 0.1667, 0.6667, 0.1769], ["Ga", 0.3333, 1.0, 0.1769], ["Ga", 0.1667, 0.1667, 0.1769], ["Ga", 0.3333, 0.5, 0.1769], ["Ga", 0.5, 0.8333, 0.1769], ["Ga", 0.5, 0.3333, 0.1769], ["Ga", 0.6667, 0.6667, 0.1769], ["Ga", 0.8333, 1.0, 0.1769], ["Ga", 0.6667, 0.1667, 0.1769], ["Ga", 0.8333, 0.5, 0.1769], ["Ga", 0.0, 0.8333, 0.1769], ["Ga", 1.0, 0.3333, 0.1769], ["N", 0.0, 0.5, 0.1914], ["N", 0.1667, 0.8333, 0.1914], ["N", 0.0, 0.0, 0.1914], ["N", 0.1667, 0.3333, 0.1914], ["N", 0.3333, 0.6667, 0.1914], ["N", 0.3333, 0.1667, 0.1914], ["N", 0.5, 0.5, 0.1914], ["N", 0.6667, 0.8333, 0.1914], ["N", 0.5, 0.0, 0.1914], ["N", 0.6667, 0.3333, 0.1914], ["N", 0.8333, 0.6667, 0.1914], ["N", 0.8333, 0.1667, 0.1914], ["Ga", 0.0, 0.5, 0.2359], ["Ga", 0.1667, 0.8333, 0.2359], ["Ga", 0.0, 0.0, 0.2359], ["Ga", 0.1667, 0.3333, 0.2359], ["Ga", 0.3333, 0.6667, 0.2359], ["Ga", 0.3333, 0.1667, 0.2359], ["Ga", 0.5, 0.5, 0.2359], ["Ga", 0.6667, 0.8333, 0.2359], ["Ga", 0.5, 0.0, 0.2359], ["Ga", 0.6667, 0.3333, 0.2359], ["Ga", 0.8333, 0.6667, 0.2359], ["Ga", 0.8333, 0.1667, 0.2359], ["N", 0.1667, 0.6667, 0.2504], ["N", 0.3333, 1.0, 0.2504], ["N", 0.1667, 0.1667, 0.2504], ["N", 0.3333, 0.5, 0.2504], ["N", 0.5, 0.8333, 0.2504], ["N", 0.5, 0.3333, 0.2504], ["N", 0.6667, 0.6667, 0.2504], ["N", 0.8333, 1.0, 0.2504], ["N", 0.6667, 0.1667, 0.2504], ["N", 0.8333, 0.5, 0.2504], ["N", 0.0, 0.8333, 0.2504], ["N", 1.0, 0.3333, 0.2504], ["H", 0.3333, 1.0, 0.2736], ["H", 0.1667, 0.1667, 0.2736], ["H", 0.3333, 0.5, 0.2736], ["H", 0.5, 0.8333, 0.2736], ["H", 0.6667, 0.6667, 0.2736], ["H", 0.6667, 0.1667, 0.2736], ["H", 0.8333, 0.5, 0.2736], ["H", 0.0, 0.8333, 0.2736], ["H", 1.0, 0.3333, 0.2736], ["O", 0.6808, 0.6139, 0.9124], ["O", 0.4352, 0.3346, 0.7873], ["O", 0.9689, 0.4839, 0.6783], ["O", 0.6863, 0.363, 0.9595], ["O", 0.158, 0.3422, 0.6819], ["O", 0.542, 0.0863, 0.851], ["O", 0.8345, 0.1765, 0.9593], ["O", 0.7812, 0.1024, 0.8579], ["O", 0.4243, 0.9043, 0.7375], ["O", 0.2589, 0.0318, 0.8533], ["O", 0.95, 0.1557, 0.9116], ["Zr", 0.3842, 0.7191, 0.7641], ["O", 0.262, 0.8707, 0.8982], ["O", 0.5823, 0.8884, 0.7822], ["O", 0.6694, 0.8282, 0.6789], ["Zr", 0.5739, 0.9194, 0.8642], ["Zr", 0.7104, 0.0128, 0.9325], ["O", 0.8456, 0.7754, 0.735], ["Zr", 0.1453, 0.1369, 0.9364], ["O", 0.2348, 0.0672, 0.7887], ["O", 0.1256, 0.2953, 0.9589], ["Ta", 0.0054, 0.338, 0.9296], ["O", 0.6175, 0.3296, 0.8437], ["O", 0.0766, 0.5008, 0.7983], ["Zr", 0.1819, 0.0215, 0.7031], ["Ta", 0.7168, 0.251, 0.8691], ["O", 0.3557, 0.6741, 0.9555], ["Ta", 0.2343, 0.2201, 0.7681], ["O", 0.2689, 0.7965, 0.7867], ["Ta", 0.8086, 0.7768, 0.8218], ["Zr", 0.522, 0.3062, 0.7102], ["O", 0.8593, 0.9254, 0.7881], ["Ta", 0.1204, 0.8696, 0.8756], ["O", 0.9602, 0.7146, 0.9024], ["O", 0.6762, 0.3556, 0.6788], ["Zr", 0.2102, 0.6661, 0.828], ["O", 0.2964, 0.1455, 0.9592], ["Zr", 0.4244, 0.1712, 0.8299], ["Zr", 0.3519, 0.8418, 0.9355], ["O", 0.3921, 0.5717, 0.788], ["Zr", 0.8108, 0.489, 0.9306], ["O", 0.6657, 0.638, 0.7911], ["O", 0.8542, 0.6629, 0.9592], ["Ta", 0.7655, 0.011, 0.7745], ["O", 0.951, 0.313, 0.7291], ["O", 0.5271, 0.9844, 0.9584], ["Zr", 0.96, 0.1591, 0.7064], ["Ta", 0.3365, 0.9809, 0.766], ["O", 0.16, 0.4339, 0.9046], ["O", 0.8118, 0.6637, 0.6762], ["Zr", 0.5892, 0.4759, 0.8724], ["O", 0.3421, 0.3803, 0.738], ["O", 0.0478, 0.9758, 0.9015], ["O", 0.5041, 0.8214, 0.9064], ["O", 0.6441, 0.0947, 0.9013], ["O", 0.2426, 0.5854, 0.7351], ["O", 0.0217, 0.0349, 0.6796], ["Zr", 0.8698, 0.8039, 0.9261], ["O", 0.0941, 0.7253, 0.8484], ["O", 0.4759, 0.0901, 0.7919], ["O", 0.614, 0.4975, 0.7338], ["O", 0.3779, 0.6939, 0.6797], ["O", 0.5177, 0.0038, 0.6761], ["O", 0.1696, 0.877, 0.6775], ["O", 0.1394, 0.8758, 0.7415], ["Zr", 0.3135, 0.5075, 0.7055], ["O", 0.3493, 0.1831, 0.6795], ["O", 0.861, 0.1871, 0.7941], ["O", 0.478, 0.5045, 0.9591], ["O", 0.8361, 0.176, 0.6772], ["Ta", 0.961, 0.7252, 0.7533], ["O", 0.3598, 0.1274, 0.7353], ["O", 0.2052, 0.831, 0.9606], ["O", 0.4355, 0.5323, 0.8878], ["Ta", 0.2565, 0.3787, 0.8717], ["Ta", 0.0129, 0.334, 0.8188], ["O", 0.7726, 0.9026, 0.9019], ["O", 0.9766, 0.9687, 0.9587], ["O", 0.6655, 0.3717, 0.8965], ["O", 0.2404, 0.2448, 0.8991], ["O", 0.139, 0.2764, 0.7917], ["Zr", 0.5117, 0.6426, 0.9294], ["O", 0.9379, 0.731, 0.794], ["O", 0.9085, 0.5478, 0.7368], ["O", 0.1937, 0.4831, 0.8443], ["Zr", 0.6848, 0.6725, 0.7038], ["O", 0.7346, 0.6211, 0.8475], ["O", 0.6677, 0.2731, 0.7303], ["Zr", 0.9162, 0.0377, 0.8699], ["O", 0.6709, 0.8185, 0.9561], ["O", 0.8714, 0.355, 0.9045], ["Ta", 0.8493, 0.3876, 0.7113], ["O", 0.1028, 0.1254, 0.7355], ["O", 0.9669, 0.8963, 0.847], ["Ta", 0.5115, 0.5149, 0.77], ["O", 0.9859, 0.4749, 0.9561], ["O", 0.0688, 0.2294, 0.851], ["O", 0.712, 0.8587, 0.8409], ["O", 0.8807, 0.3525, 0.8434], ["O", 0.5158, 0.6832, 0.7322], ["O", 0.3908, 0.3429, 0.8491], ["Zr", 0.5364, 0.8798, 0.7018], ["O", 0.4971, 0.5024, 0.6816], ["O", 0.7722, 0.0146, 0.731], ["O", 0.4045, 0.7851, 0.8416]]}, "definitions": "The barrier for holes is the channel's valence edge less the insulator's, and that for electrons is the insulator's conduction edge less the channel's. By our own rule, the glass's valence edge passes over one filled level for every 20 anions, which in oxides usually puts it 0.2 to 0.7 eV under the highest, and with nitrogen can put it further. Its conduction edge passes over up to as many empty levels that are spread over fewer than ten atoms.", "run_times": ["r²SCAN and HSE06 on the channel's crystal (4 atoms): 11 s on 16 vCPUs (Intel Xeon).", "melt, quench and vibrations of the glass with PET-MAD, 6 runs (96 atoms): 2,016 to 2,925 s each on 4 vCPUs (AMD EPYC).", "r²SCAN relaxation of the glass in the DFT code, 6 runs (96 atoms): 234 to 653 s each on 16 vCPUs (AMD EPYC, Intel Xeon).", "levels of the glass in the DFT code, once with HSE06 and twice with dielectric-dependent PBE0, 6 runs (96 atoms): 194 to 673 s each on 16 vCPUs (AMD EPYC, Intel Xeon).", "melt and quench of the insulator on the channel with PET-MAD, 10 runs (273 atoms): 609 to 1,527 s each on 16 vCPUs (AMD EPYC, Intel Xeon).", "r²SCAN relaxation of the stack in the DFT code, 10 runs (363 atoms): 343 to 1,102 s each on 16 vCPUs (AMD EPYC, Intel Xeon)."]}